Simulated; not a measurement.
{"material": "C2/m CuAl(001) on R-3c Zr₃O(10-11)", "family": "joints between two conductors", "design": {"substrate": "Zr3O", "film": "CuAl", "fit": 1}, "method": "One abrupt interface between two stoichiometric slabs in vacuum, at 0 K, with the film strained to the substrate. Indices are on the axes of each space group's standard setting. Each crystal was relaxed beforehand in r²SCAN+rVV10 in VASP. The learned potential PET-MAD ranked its faces and endings, and with D3 chose the arrangement, and but for magnetic metals and some other magnets set the film's thinning and inner displacements and each slab's far face, which DFT holds as they are. r²SCAN+rVV10 in our DFT code (PAW, 480 eV, dipole correction) relaxed up to 6 Å on each side of the interface, and the same atoms of each slab alone, for up to three pairs of endings. The values are those of the pair with the highest work of separation less the cost of its two cuts, which is the potential's less what the bare slabs gain in DFT.", "check_against_measurements": {"summary": "The works were compared with published values for 30 pairs. The 6 pairs of solid elements, whose values rest on estimated surface energies, were 0.27 J/m² off (root mean square), but the 24 of a metal on a carbide, nitride or boride, mostly measured as liquid drops and then raised by 28% (the median by which the solid metals' calculated surface energies exceed their liquids' measured surface tensions), were 1.3 J/m² too high on average, and their differences hardly beat predicting none (1.15 against 1.26 J/m²). The work functions of 41 faces, nearly all of elements, were 0.31 eV off, and 0.11 eV too low on average. Works between other compounds, and the distance, are unchecked. About a fifth of the library was added after this comparison: most of its magnets, ordered alloys and semimetals, every crystal of over 24 atoms, and those with Pr, Nd or a noble gas.", "properties": {"work of separation": {"bar": "missed, with an error in a change of 1.18 J/m², against a bar of 0.45 and 1.44 for predicting no change", "least_change_taken_as_resolved": "1.45 J/m²"}, "contact potential": {"bar": "missed, with an error in a change of 0.41 eV, against a bar of 0.30 and 0.82 for predicting no change", "least_change_taken_as_resolved": "0.45 eV"}}}, "warnings": ["Nothing tests how far the two crystals would react in time, or whether this interface could be grown. Other faces, endings or oxygen contents can give very different values."], "caution": "Some of these results are doubtful; see the notes after them.", "substrate": {"formula": "Zr3O", "space_group": "R-3c", "lattice_lengths_A": [5.644, 5.644, 15.541], "face": "(10-11)", "cells_in_the_ending": 1, "outer_planes_before_relaxing": "Zr, Zr at 0.7 Å, O at 1.2 Å, Zr at 1.6 Å", "on_the_relaxed_bare_face": "each element's outermost atom lies at a depth of 0.0 Å for Zr and 0.9 Å for O", "bare_work_function_eV": 3.21}, "film": {"formula": "CuAl", "space_group": "C2/m", "lattice_lengths_A": [11.932, 4.062, 6.834], "face": "(001)", "cells_in_the_ending": 1, "outer_planes_before_relaxing": "Cu₂, CuAl₂ at 1.3 Å, Cu₂ at 2.7 Å", "on_the_relaxed_bare_face": "each element's outermost atom lies at a depth of 0.0 Å for Cu and 1.2 Å for Al", "note": "The lattice lengths are the unstrained crystal's, and the bare levels the strained film's.", "bare_work_function_eV": 4.82}, "fit": "4 cells of CuAl(001) on 3 of Zr₃O(10-11), with [1-10] along [1-10-1], in 91.9 Å² and 180 atoms; the film is strained by −0.4% and −4.7% in the plane and +2.3% along its normal", "values": {"work_of_separation_J_per_m2": 3.36, "shortest_distance_across_A": 2.54, "contact_potential_eV": 1.61}, "standard_errors": {"work_of_separation_J_per_m2": 0.1, "contact_potential_eV": 0.45, "shortest_distance_across_A": 0.08}, "definitions": {"work_of_separation_J_per_m2": "The energy to part the interface into two relaxed slabs, with the film still strained.", "shortest_distance_across_A": "The shortest distance between an atom of the substrate and one of the film.", "contact_potential_eV": "The film's work function less the substrate's, on the bare faces that join.", "standard_errors": "Rough allowances for tied endings, a field in a slab, charge in r²SCAN's bands or a semimetal's gap on the k-mesh. They aren't statistical, and leave out the method's own error."}, "search": ["the learned potential PET-MAD, with D3's dispersion, relaxed 126 placings of 9 pairs of endings, and has a work of separation of 3.59 J/m² for this one", "Zr₃O ends, before relaxing and in one cell of its face, in Zr, Zr at 0.7 Å, O at 1.2 Å, Zr at 1.6 Å", "CuAl ends, before relaxing and in one cell of its face, in Cu₂, CuAl₂ at 1.3 Å, Cu₂ at 2.7 Å"], "other_endings": ["in the same DFT with CuAl ending in CuAl₂, Cu₂ at 1.3 Å, Al₂ at 2.7 Å, which ranks 0.10 J/m² behind: contact potential +0.70 eV and work of separation 3.16 J/m², with a bare work function of 3.91 eV for CuAl and Cu–Zr nearest across (its joined cell's furthest atom, of Cu, moved 2.03 Å; less sure, for a rearranged joined cell)", "in the same DFT with CuAl ending in Cu₂, Al₂ at 1.4 Å, Al at 1.7 Å, Cu₂ at 3.0 Å, which ranks 0.11 J/m² behind: contact potential +1.23 eV and work of separation 3.15 J/m², with a bare work function of 4.44 eV for CuAl and Cu–O nearest across (its joined cell's furthest atom, of Cu, moved 1.18 Å; less sure, for the start of a reaction or of mixing)", "another pair of endings ties with the first, in this ranking or in the potential's alone, so its values could have come first"], "bonding": "shortest distance across 2.54 Å (Cu–Zr, the film's atom first); contacts within 1.17 times their covalent radii and 0.7 Å of both atoms' shortest: Cu–Zr 32.6 per nm² at 2.54–3.36 Å, Al–Zr 8.7 per nm² at 2.86–3.27 Å", "structure": {"cell_A": [[2.822, 5.43, 0.0], [-14.109, 5.43, 0.0], [0.0, 0.0, 40.96]], "symbols": "Zr O Zr Zr Zr O Zr Zr Zr O Zr Zr Zr O Zr Zr Zr O Zr Zr Zr O Zr Zr Zr O Zr Zr Zr O Zr Zr Zr O Zr Zr Zr O Zr Zr Zr O Zr Zr Zr O Zr Zr Zr O Zr Zr Zr O Zr Zr Zr O Zr Zr Al Al Al Cu Cu Al Cu Al Cu Cu Al Al Al Cu Cu Al Cu Al Cu Cu Al Al Al Cu Cu Al Cu Al Cu Cu Al Al Al Cu Cu Al Cu Al Cu Cu Al Al Al Cu Cu Al Cu Al Cu Cu Al Al Al Cu Cu Al Cu Al Cu Cu Al Al Al Cu Cu Al Cu Al Cu Cu Al Al Al Cu Cu Al Cu Al Cu Cu Al Al Al Cu Cu Al Cu Al Cu Cu Al Al Al Cu Cu Al Cu Al Cu Cu Al Al Al Cu Cu Al Cu Al Cu Cu Al Al Al Cu Cu Al Cu Al Cu Cu", "substrate_atoms": 60, "positions_from_the_learned_potential_A": [[-3.87, 5.56, 6.74], [-11.31, 4.53, 6.96], [-7.34, 3.26, 7.37], [-6.52, 6.18, 8.09], [-7.46, 9.09, 8.81], [-5.61, 7.93, 9.23], [-3.8, 6.71, 9.66], [-10.39, 9.67, 10.38], [-6.6, 7.19, 11.15], [-8.47, 5.95, 11.56], [-10.34, 4.75, 12.04], [-9.37, 7.68, 12.72], [-13.13, 5.22, 13.53], [-8.44, 9.43, 13.93], [-6.6, 8.17, 14.26], [-4.74, 5.63, 15.02], [-9.37, 8.57, 15.74], [-5.62, 7.28, 16.02], [-7.42, 5.92, 16.54], [-6.51, 8.65, 17.34], [-9.51, 5.56, 6.74], [-0.03, 4.53, 6.96], [-10.16, 8.69, 7.37], [-12.17, 6.18, 8.09], [1.0, 3.66, 8.81], [-11.25, 7.93, 9.23], [-9.45, 6.71, 9.66], [-1.92, 4.24, 10.38], [-12.25, 7.19, 11.15], [-0.0, 0.52, 11.56], [0.98, 4.73, 12.02], [-0.88, 2.25, 12.71], [-1.81, 5.19, 13.45], [0.03, 3.98, 13.92], [-12.23, 8.18, 14.29], [-10.42, 5.66, 15.37], [-0.96, 3.21, 15.79], [-11.29, 7.55, 16.11], [-13.16, 6.43, 16.78], [-11.93, 9.28, 17.42], [1.78, 5.56, 6.74], [-5.67, 4.53, 6.96], [-1.7, 3.26, 7.37], [-0.88, 6.18, 8.09], [-4.64, 3.66, 8.81], [-2.79, 2.5, 9.23], [-0.98, 1.28, 9.66], [-7.56, 4.24, 10.38], [-3.78, 1.76, 11.15], [-2.82, 5.95, 11.56], [-4.69, 4.72, 11.95], [-3.71, 7.65, 12.68], [-7.49, 5.16, 13.44], [-5.64, 3.93, 13.84], [-3.73, 2.77, 14.24], [0.95, 5.71, 15.17], [-6.56, 3.1, 15.73], [-2.8, 2.09, 16.09], [-1.79, 6.17, 16.46], [-3.82, 3.75, 17.32], [-13.41, 5.67, 34.21], [0.59, 5.59, 34.22], [0.65, 2.92, 33.73], [-0.89, 1.43, 32.56], [2.19, 4.4, 32.52], [-1.81, 3.26, 31.22], [0.64, 2.91, 31.15], [0.27, 5.28, 31.2], [-0.91, 1.42, 29.86], [2.17, 4.38, 29.82], [0.67, 2.97, 28.58], [-13.44, 5.67, 28.34], [0.68, 5.65, 28.11], [-0.82, 4.24, 26.86], [-0.57, 1.75, 26.78], [1.07, 3.33, 25.49], [0.7, 5.69, 25.47], [-13.78, 5.34, 25.46], [-0.86, 4.2, 24.16], [-0.6, 1.71, 24.09], [0.72, 5.72, 22.84], [0.66, 3.04, 22.58], [-13.4, 5.72, 22.32], [1.98, 4.34, 21.07], [-0.52, 4.53, 20.92], [1.19, 5.97, 19.33], [-2.02, 2.94, 19.73], [0.49, 2.67, 19.51], [-11.72, 4.52, 18.06], [-0.52, 4.45, 18.18], [-7.76, 8.39, 34.21], [-10.7, 8.3, 34.22], [-10.63, 5.64, 33.73], [-9.36, 9.58, 32.56], [-9.1, 7.12, 32.52], [-13.09, 5.98, 31.22], [-10.64, 5.63, 31.15], [-11.01, 7.99, 31.2], [-9.38, 9.57, 29.86], [-9.12, 7.09, 29.82], [-10.62, 5.68, 28.58], [-7.79, 8.38, 28.34], [-10.61, 8.37, 28.11], [-12.11, 6.96, 26.86], [-9.04, 9.9, 26.78], [-10.22, 6.04, 25.49], [-10.59, 8.41, 25.47], [-8.14, 8.06, 25.46], [-12.14, 6.92, 24.16], [-9.07, 9.86, 24.09], [-10.63, 8.53, 22.89], [-10.45, 5.85, 22.81], [-7.82, 8.43, 22.42], [-9.25, 6.95, 21.04], [-11.85, 7.3, 21.21], [-10.24, 8.78, 19.85], [-13.39, 5.71, 19.62], [-11.18, 5.19, 20.43], [-8.97, 7.47, 18.18], [-11.33, 6.92, 18.78], [-4.94, 5.67, 34.21], [-7.88, 5.59, 34.22], [-4.99, 8.35, 33.73], [-6.54, 6.86, 32.56], [-6.27, 4.4, 32.52], [-7.45, 8.69, 31.22], [-5.0, 8.34, 31.15], [-8.19, 5.28, 31.2], [-6.55, 6.85, 29.86], [-6.29, 4.38, 29.82], [-4.98, 8.4, 28.58], [-4.97, 5.67, 28.34], [-7.79, 5.65, 28.11], [-9.29, 4.24, 26.86], [-6.21, 7.18, 26.78], [-7.4, 3.33, 25.49], [-7.77, 5.69, 25.47], [-5.31, 5.34, 25.46], [-9.32, 4.2, 24.16], [-6.25, 7.14, 24.09], [-7.68, 5.73, 22.89], [-7.71, 2.98, 22.64], [-4.89, 5.7, 22.32], [-6.45, 4.33, 21.14], [-8.96, 4.53, 21.26], [-7.26, 6.2, 19.65], [-7.63, 8.51, 19.92], [-5.2, 8.18, 19.85], [-6.56, 4.21, 18.42], [-9.32, 5.24, 18.86], [-2.12, 2.96, 34.21], [-5.06, 2.87, 34.22], [-2.17, 5.64, 33.73], [-3.72, 4.15, 32.56], [-3.45, 1.69, 32.52], [-4.63, 5.98, 31.22], [-2.18, 5.63, 31.15], [-5.37, 2.56, 31.2], [-3.73, 4.14, 29.86], [-3.47, 1.66, 29.82], [-2.15, 5.68, 28.58], [-2.15, 2.95, 28.34], [-4.97, 2.94, 28.11], [-3.65, 6.96, 26.86], [-3.39, 4.47, 26.78], [-1.75, 6.04, 25.49], [-4.95, 2.98, 25.47], [-2.49, 2.63, 25.46], [-3.68, 6.92, 24.16], [-3.43, 4.43, 24.09], [-4.91, 2.99, 22.88], [-2.09, 5.68, 22.58], [-2.07, 3.0, 22.35], [-3.51, 1.54, 21.24], [-3.31, 7.19, 21.06], [-4.54, 3.4, 20.03], [-4.91, 5.74, 19.59], [-2.51, 5.29, 19.58], [-3.74, 1.47, 18.85], [-3.36, 7.27, 18.35]], "relaxed_positions_A": [[-3.87, 5.56, 6.74], [-11.31, 4.53, 6.96], [-7.34, 3.26, 7.37], [-6.52, 6.18, 8.09], [-7.46, 9.09, 8.81], [-5.61, 7.93, 9.23], [-3.8, 6.71, 9.66], [-10.39, 9.67, 10.38], [-6.6, 7.19, 11.15], [-8.47, 5.95, 11.56], [-10.33, 4.76, 12.04], [-9.34, 7.68, 12.74], [-13.13, 5.22, 13.5], [-8.43, 9.45, 13.92], [-6.6, 8.2, 14.28], [-4.75, 5.65, 15.02], [-9.37, 8.63, 15.74], [-5.64, 7.32, 16.05], [-7.4, 5.92, 16.55], [-6.5, 8.72, 17.36], [-9.51, 5.56, 6.74], [-0.03, 4.53, 6.96], [-10.16, 8.69, 7.37], [-12.17, 6.18, 8.09], [1.0, 3.66, 8.81], [-11.25, 7.93, 9.23], [-9.45, 6.71, 9.66], [-1.92, 4.24, 10.38], [-12.25, 7.19, 11.15], [0.0, 0.52, 11.56], [0.97, 4.74, 11.99], [-0.87, 2.25, 12.72], [-1.81, 5.2, 13.45], [0.04, 3.99, 13.89], [-12.21, 8.21, 14.28], [-10.41, 5.69, 15.33], [-0.94, 3.22, 15.77], [-11.29, 7.55, 16.1], [-13.12, 6.39, 16.78], [-12.01, 9.26, 17.38], [1.78, 5.56, 6.74], [-5.67, 4.53, 6.96], [-1.7, 3.26, 7.37], [-0.88, 6.18, 8.09], [-4.64, 3.66, 8.81], [-2.79, 2.5, 9.23], [-0.98, 1.28, 9.66], [-7.56, 4.24, 10.38], [-3.78, 1.76, 11.15], [-2.82, 5.95, 11.56], [-4.68, 4.72, 11.95], [-3.69, 7.65, 12.7], [-7.47, 5.15, 13.45], [-5.62, 3.94, 13.85], [-3.74, 2.79, 14.25], [0.95, 5.71, 15.1], [-6.54, 3.13, 15.75], [-2.79, 2.11, 16.1], [-1.71, 6.17, 16.46], [-3.77, 3.78, 17.34], [-13.44, 5.64, 34.33], [0.56, 5.56, 34.33], [0.62, 2.9, 33.85], [-0.93, 1.41, 32.67], [2.16, 4.38, 32.64], [-1.84, 3.24, 31.34], [0.61, 2.88, 31.26], [0.24, 5.25, 31.32], [-0.94, 1.4, 29.98], [2.14, 4.35, 29.94], [0.64, 2.94, 28.7], [-13.47, 5.64, 28.46], [0.64, 5.62, 28.22], [-0.86, 4.21, 26.98], [-0.6, 1.73, 26.9], [1.04, 3.3, 25.61], [0.67, 5.67, 25.59], [-13.81, 5.32, 25.57], [-0.89, 4.18, 24.28], [-0.64, 1.69, 24.2], [0.68, 5.7, 22.92], [0.63, 3.01, 22.68], [-13.43, 5.69, 22.44], [1.96, 4.31, 21.17], [-0.55, 4.46, 20.98], [1.1, 5.89, 19.4], [-2.07, 2.9, 19.82], [0.47, 2.65, 19.52], [-11.79, 4.51, 18.1], [-0.66, 4.41, 18.23], [-7.8, 8.36, 34.33], [-10.73, 8.28, 34.33], [-10.67, 5.61, 33.85], [-9.39, 9.55, 32.67], [-9.13, 7.09, 32.64], [-13.13, 5.95, 31.34], [-10.68, 5.6, 31.26], [-11.05, 7.96, 31.32], [-9.41, 9.54, 29.98], [-9.15, 7.07, 29.94], [-10.65, 5.66, 28.7], [-7.83, 8.36, 28.46], [-10.64, 8.34, 28.22], [-12.14, 6.93, 26.98], [-9.07, 9.87, 26.9], [-10.25, 6.02, 25.61], [-10.62, 8.38, 25.59], [-8.17, 8.03, 25.57], [-12.17, 6.89, 24.28], [-9.1, 9.83, 24.2], [-10.63, 8.48, 22.95], [-10.49, 5.8, 22.88], [-7.83, 8.41, 22.48], [-9.3, 6.94, 21.13], [-11.91, 7.26, 21.27], [-10.32, 8.74, 19.84], [-13.49, 5.68, 19.67], [-11.28, 5.12, 20.51], [-9.01, 7.46, 18.16], [-11.44, 6.89, 18.85], [-4.97, 5.64, 34.33], [-7.91, 5.56, 34.33], [-5.02, 8.33, 33.85], [-6.57, 6.84, 32.67], [-6.31, 4.38, 32.64], [-7.48, 8.67, 31.34], [-5.03, 8.31, 31.26], [-8.22, 5.25, 31.32], [-6.59, 6.83, 29.98], [-6.33, 4.35, 29.94], [-5.01, 8.37, 28.7], [-5.0, 5.64, 28.46], [-7.82, 5.62, 28.22], [-9.32, 4.21, 26.98], [-6.25, 7.16, 26.9], [-7.43, 3.3, 25.61], [-7.8, 5.67, 25.59], [-5.35, 5.32, 25.57], [-9.35, 4.18, 24.28], [-6.28, 7.12, 24.2], [-7.72, 5.71, 22.95], [-7.76, 2.96, 22.72], [-4.93, 5.67, 22.42], [-6.47, 4.3, 21.23], [-8.99, 4.49, 21.26], [-7.34, 6.1, 19.7], [-7.66, 8.45, 19.94], [-5.2, 8.15, 19.87], [-6.53, 4.15, 18.4], [-9.49, 5.3, 18.91], [-2.15, 2.93, 34.33], [-5.09, 2.85, 34.33], [-2.2, 5.61, 33.85], [-3.75, 4.12, 32.67], [-3.48, 1.66, 32.64], [-4.66, 5.95, 31.34], [-2.21, 5.6, 31.26], [-5.4, 2.53, 31.32], [-3.76, 4.11, 29.98], [-3.5, 1.64, 29.94], [-2.19, 5.66, 28.7], [-2.18, 2.93, 28.46], [-5.0, 2.91, 28.22], [-3.68, 6.93, 26.98], [-3.42, 4.44, 26.9], [-1.79, 6.02, 25.61], [-4.98, 2.95, 25.59], [-2.52, 2.6, 25.57], [-3.71, 6.89, 24.28], [-3.46, 4.4, 24.2], [-4.93, 2.97, 22.93], [-2.12, 5.65, 22.68], [-2.11, 2.96, 22.44], [-3.57, 1.49, 21.28], [-3.36, 7.14, 21.12], [-4.62, 3.34, 20.03], [-4.95, 5.69, 19.65], [-2.54, 5.27, 19.67], [-3.78, 1.46, 18.86], [-3.42, 7.18, 18.34]], "largest_force_eV_per_A": 0.041}, "notes_on_the_results": {"warnings": ["The joined cell has rearranged, moving an atom of Cu in CuAl by 3.2 Å, and another search could end elsewhere."]}, "run_times": ["structure search with the learned potential PET-MAD and D3 (180 atoms): 726 s on 16 vCPUs (AMD EPYC).", "r²SCAN+rVV10 relaxation of a slab in our DFT code, 7 runs (60 to 180 atoms): 89 to 2,042 s each on 16 vCPUs (Intel Xeon).", "r²SCAN+rVV10 single point of a slab in our DFT code, 7 runs (60 to 180 atoms): 38 to 403 s each on 16 vCPUs (Intel Xeon)."]}